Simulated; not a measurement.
{"formula": "MgNb2O6", "space_group": "Pbcn", "property": "the electronic and static permittivities, Born charges and optical vibrations at Γ", "method": {"name": "the dielectric response, starting from the crystal as relaxed in PBE0", "program": "our DFT code", "run_in": "PBE0", "as_run": ["Our DFT code calculated the response to a field and the vibrations at Γ by perturbation theory in PBE0, for the relaxed crystal. The force constants come from a coarser k-mesh than usual, and are corrected by the change that r²SCAN shows between the two."], "by_quantity": ["birefringence: PBE0, of the electrons alone, at long wavelengths; in size", "refractive index: PBE0, of the electrons alone, at long wavelengths"], "in_general": "Perturbation theory gives the electronic permittivity and, except in most magnets, the Born charges. Where it can't take the ground state's functional, another stands in. Harmonic vibrations give the ions' part. Against measurements, r²SCAN's electronic permittivity was typically 5% off (HSE06's 2%), at worst 31% high or 66% low, and the top frequency 3%. Across 120 crystals, r²SCAN's static permittivity was typically 4% off below 20, and 21% above. Our DFT code gives the electrons' response and force constants. A repeat uses VASP. Our own scripts take slopes where runs give only forces or Berry phases, impose symmetry and sum rules, find the modes, and apply Gonze and Lee's formulas.", "caveats": ["Those differ slightly, which adds to the error of any difference between the runs, and can by itself fail a check."]}, "notes": ["Our DFT code calculated the response to a field and the vibrations at Γ by perturbation theory in PBE0, for the relaxed crystal. The force constants come from a coarser k-mesh than usual, and are corrected by the change that r²SCAN shows between the two."], "structure": {"cell": {"a": 14.198, "b": 5.708, "c": 5.018}, "sites": [["Mg", "4c", 0, 0.1663, 0.25], ["Nb", "8d", 0.16, 0.3172, 0.7455], ["O", "8d", 0.0796, 0.1174, 0.5917], ["O", "8d", 0.0967, 0.3953, 0.0684], ["O", "8d", 0.2443, 0.3739, 0.4175]], "relaxed_in": "PBE0", "starting_structure": "a measured one from the Crystallography Open Database"}, "values": {"electronic_permittivity": 4.24, "static_permittivity": 21.6, "refractive_index": 2.059, "birefringence": 0.166, "lowest_optical_vibration_at_Γ_in_cm⁻¹": 74, "highest_vibration_at_Γ_without_the_longitudinal_shift_in_cm⁻¹": 932, "highest_vibration_at_Γ_with_the_longitudinal_shift_in_cm⁻¹": 932}, "notes_on_the_results": {"notes": ["Electronic permittivity ε∞, with the ions held: 3.95 along a, 4.12 along b and 4.64 along c, with a mean of 4.24. Well below the gap and above the vibrations, the mean gives a refractive index of 2.059, and the birefringence is 0.166.", "Born charges in e, as means over directions: Mg +2.72 (principal values +2.30, +2.42 and +3.43), Nb +5.83 (principal values +4.69, +5.82 and +6.97), O1 −2.18 (principal values −3.90, −1.37 and −1.27), O2 −2.47 (principal values −4.10, −2.13 and −1.18), O3 −2.54 (principal values −4.31, −2.39 and −0.91).", "Static permittivity, with the ions free and the cell held: 14.4 along a, 19.7 along b and 30.7 along c, with a mean of 21.6. Of the 17.4 that the ions add to the mean, 3.06 comes from the vibration at 230 cm⁻¹ (kinetic energy 67% O, 23% Nb and 10% Mg), 1.78 from that at 265 cm⁻¹ (55% O, 32% Mg and 13% Nb) and 1.54 from that at 171 cm⁻¹ (75% Nb and 20% O). The lowest vibration that adds 0.1 or more is at 136 cm⁻¹ (87% Nb), and adds 0.87. The polar vibrations' mean frequency, weighted by what each adds and taken over inverse squares, is 241 cm⁻¹.", "Optical vibrations at Γ, without the longitudinal shift, run from 74 to 932 cm⁻¹, and number 105. The lowest one's kinetic energy is 75% Nb and 25% O, and the highest one's 86% O and 14% Nb. With the field that a long polar wave brings, the polar vibrations reach 930 cm⁻¹ at most, so the highest frequency is still the 932 of one that isn't polar."]}, "run_times": {"this_calculation": ["Our DFT code, PBE0 DFPT Γ-point phonons with their ground state (36 atoms, 12 k-points): 52 min on 16 vCPUs (Intel Xeon).", "Our DFT code, r²SCAN DFPT Γ-point phonons with their ground state, 2 runs (36 atoms): 35 s (12 k-points) and 60 s (24 k-points) on 16 vCPUs (AMD EPYC).", "Our DFT code, PBE0 single point (36 atoms, 9 k-points): 62 s on 16 vCPUs (Intel Xeon).", "Our DFT code, PBE0 DFPT permittivity and Born charges with their ground state (36 atoms, 9 k-points): 6.3 min on 16 vCPUs (AMD EPYC).", "Our DFT code, PBE0 DFPT permittivity and Born charges with their ground state (36 atoms, 24 k-points): 15 min on 32 vCPUs (AMD EPYC).", "Our DFT code, r²SCAN DFPT permittivity and Born charges with their ground state (36 atoms, 9 k-points): 44 s on 16 vCPUs (AMD EPYC).", "Our DFT code, r²SCAN DFPT permittivity and Born charges with their ground state (36 atoms, 24 k-points, further k-points of its own for the field's response): 14 s on 16 vCPUs (AMD EPYC).", "Together these used 24 vCPU-hours."]}}